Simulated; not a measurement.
{"formula": "Mg7Pd2Zn2", "space_group": "C2/m", "property": "optical response and colour of a metal", "method": {"name": "r²SCAN", "program": "dft", "known_error": "In our tests on 21 metals, its reflectance near 633 nm missed the measured one by 4 percentage points in the median, but by 19 to 28 in copper, TiN and AuAl₂, and in an earlier test by 38 in VN."}, "notes": ["The spectrum is that of independent particles, without local fields or spin–orbit coupling. The free electrons' damping isn't calculated, but taken as 0.1 eV. The transitions between bands are smeared by 0.1 eV, and their lifetimes, which would smooth peaks and dips, are left out.", "A reflectance is a flat surface's at normal incidence, and the colour is that of its mirror reflection in daylight. They and ε are means over polarisations. The film is free-standing and has that mean ε, and the sunlight is AM1.5G. The sphere is far smaller than the wavelength, and a value for a range is a mean over photon energy.", "The lowest plasmon is taken as the first energy at which ε₁ rises through zero with an ε₂ under 2, or under 5 if that zero is sharp. The strongest peak of energy loss can lie far higher. Over 8 eV ε₁ often grazes zero, so the plasmon can be many eV wide, and another zero could have counted. Its energy hasn't been tested against measurement."], "structure": {"cell": {"a": 7.127, "b": 8.117, "c": 7.199, "beta": 106.18}, "sites": [["Mg", "2a", 0, 0, 0], ["Mg", "4i", 0.1637, 0, 0.4232], ["Mg", "8j", 0.2063, 0.3125, 0.182], ["Pd", "4i", 0.3828, 0, 0.1684], ["Zn", "4h", 0, 0.3186, 0.5]], "relaxed_in": "r²SCAN", "starting_structure": "a calculated one from the Alexandria database"}, "values": {"unscreened_plasma_energy_of_free_electrons_eV": 6.02, "least_unscreened_plasma_energy_over_polarisations_eV": 5.36, "polarisation_of_plasmon_and_onset": "in the direction in which the crystal conducts best", "lowest_plasmon_eV": 11.67, "interband_onset_eV": null, "reflectance_percent": {"450 nm": 72, "550 nm": 74, "633 nm": 75, "650 nm": 75}, "permittivity_at_633_nm": {"ε1": -18, "ε2": 18}, "interband_ε2": {"0.5 eV": 70, "0.75 eV": 52, "1 eV": 39, "1.25 eV": 33, "1.5 eV": 29, "2 eV": 17, "3 eV": 7.4, "5 eV": 2.7}, "plasmonic_quality_−ε1/ε2_at_633_nm": 1.0, "colour_CIELAB": {"L*": 89, "a*": 0, "b*": 2, "C*": 2}, "sunlight_absorbed_by_an_opaque_piece_percent": 24, "daylight_through_a_10_nm_film_percent": 23, "width_of_hyperbolic_range_eV": 0.0, "absorption_of_a_small_sphere_in_water_um2_per_um3": {"400 to 700 nm": 14, "700 to 1350 nm": 3.1}, "mean_interband_ε2_from_800_to_2500_nm": 42}, "ground_state": {"method": "r²SCAN", "program": "dft", "energy_above_hull_meV_per_atom": 11, "magnetic_order": "none"}, "notes_on_the_results": {"notes": ["The free electrons' plasma energy is 6.02 eV (6.3 along b, 6.3 at 53° from c and 5.4 at 37° from a). The plasmon is given for light polarised in the direction in which the crystal conducts best. With the transitions between bands, the lowest plasmon lies at 11.67 eV, where that polarisation's ε₁ rises through zero and ε₂, with the free electrons' part, is 0.70.", "For light polarised in the direction in which the crystal conducts best, the ε₂ of the transitions between bands is already over 1 at 0.3 eV, the lowest energy that is looked at, so no onset is given. A clear window, in which it stays under 1 just above the plasmon, is looked for only where the plasmon lies under 5 eV.", "At 633 nm, depending on the polarisation, the reflectance runs from 70 to 77%, a contrast of 7 points.", "The absorption of a small sphere of it in water has no strong, clear peak between 0.5 and 5 eV, but rises to 196 μm² per μm³ by 5 eV. The sphere's plasmon needs ε₁ near −3.5 and a small ε₂."]}, "run_times": {"this_property": ["r²SCAN single point with independent-particle optics (11 atoms, 288 k-points, 72-point k-mesh for the optics, 136 bands, k·p interpolation between the k-points): 32 s on 16 vCPUs (AMD EPYC)."]}}